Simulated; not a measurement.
{"formula": "La4IrSn3", "space_group": "Pmm2", "property": "plasma frequency and Fermi velocity", "method": {"name": "r²SCAN", "program": "The DFT code and BoltzTraP2 26.3.1", "known_error": "In our tests on 28 metals, its plasma frequencies missed the measured ones by 13% in the median and were mostly too high, most of all in the magnets Fe and FeSn, at 1.7 and 2.6 times the measured."}, "notes": ["BoltzTraP2 interpolated the bands from 1005 irreducible k-points. The sums over the Fermi surface are at 300 K, without spin–orbit coupling. The plasma frequency is Drude's, unscreened. All electrons are taken to have one mean free path λ, which isn't calculated. Correlations that make electrons heavier are left out."], "structure": {"cell": {"a": 4.556, "b": 4.68, "c": 11.355}, "sites": [["La", "1a", 0, 0, 0], ["La", "1b", 0, 0.5, 0.4359], ["La", "1c", 0.5, 0, 0.6822], ["La", "1d", 0.5, 0.5, 0.1883], ["Ir", "1a", 0, 0, 0.2443], ["Sn", "1b", 0, 0.5, 0.7335], ["Sn", "1c", 0.5, 0, 0.3894], ["Sn", "1d", 0.5, 0.5, 0.9078]], "relaxed_in": "r²SCAN", "starting_structure": "a calculated one from the Alexandria database"}, "values": {"plasma_frequency_eV": 2.31, "rms_fermi_velocity_1e5_m_per_s": 2.83, "resistivity_times_mean_free_path_1e-16_ohm_m2": 28.4, "lowest_plasma_frequency_eV": 2.0, "highest_plasma_frequency_eV": 2.77, "resistivity_times_mean_free_path_along_best_axis_1e-16_ohm_m2": 22.6, "resistivity_times_mean_free_path_along_worst_axis_1e-16_ohm_m2": 34.7}, "ground_state": {"method": "r²SCAN", "program": "dft", "energy_above_hull_meV_per_atom": 92, "magnetic_order": "none"}, "notes_on_the_results": {"notes": ["The plasma frequency is 2.77 eV along a, 2.08 along b and 2.00 along c, with a root mean square of 2.31. On their own k-mesh, these sums have 0.77 states per eV and atom at the Fermi level.", "The resistivity times λ is 22.6 × 10⁻¹⁶ Ω m² along a, 30.5 along c and 34.7 along b, with a harmonic mean of 28.4."]}, "run_times": {"this_property": ["r²SCAN single point with band energies (8 atoms, 196 k-points, bands at 64 k-points): 49 s on 4 vCPUs (Intel Xeon).", "r²SCAN single point with band energies, 6 runs (8 atoms, 196 k-points): from 13 s (bands at 158 k-points) to 39 s (bands at 1,005 k-points) on 16 vCPUs (AMD EPYC), summing to 2.6 min.", "BoltzTraP2, band interpolation and Boltzmann transport, 4 runs (8 atoms, 7 bands): from 4 s (64 irreducible k-points) to 9 s (1,005 irreducible k-points) on 4 vCPUs (AMD EPYC), summing to 21 s.", "Together these used 46 vCPU-minutes."]}}